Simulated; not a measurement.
{"formula": "GeAs2", "space_group": "Pbam", "property": "spin–orbit splittings at the band edges", "method": {"name": "r²SCAN with spin–orbit coupling", "program": "dft", "known_error": "In our tests on 11 semiconductors with no atom heavier than tellurium, r²SCAN's split-off energies were typically 5% under the measured ones (in Carrier and Wei, arXiv:cond-mat/0403409), while its gaps are usually too narrow, and its spin splittings have had only one test against measurement (Sakano et al., arXiv:1205.3005)."}, "notes": ["The bands, and so the gap, were made self-consistent with spin–orbit coupling, with no atom moved.", "The crystal has an inversion, which with time reversal keeps every level twofold, so no band's spins are split.", "Coordinates of k are in the reciprocal axes of the conventional cell."], "caution": "The crystal's structure or ground state is in some doubt; see the notes after the results.", "values": {"r²SCAN_gap_without_the_coupling_eV": 0.97, "r²SCAN_gap_with_the_coupling_eV": 0.96, "valence_top_at": "Γ", "conduction_bottom_at": "near k = (0.46, 0, 0)", "valence_spin_splitting_meV": 0, "valence_spin_splitting_coefficient_α_eV_Å": 0, "conduction_spin_splitting_meV": 0, "conduction_spin_splitting_coefficient_α_eV_Å": 0}, "measured": ["Measured: band gap 1.06 eV (orthorhombic GeAs2 type).", "Measured: band gap 1.06 eV."], "structure": {"cell": {"a": 10.318, "b": 14.992, "c": 3.724}, "sites": [["Ge", "4g", 0.0835, 0.141, 0], ["Ge", "4h", 0.1993, 0.7672, 0.5], ["As", "4g", 0.1528, 0.2957, 0], ["As", "4g", 0.226, 0.5423, 0], ["As", "4h", 0.0576, 0.8985, 0.5], ["As", "4h", 0.1029, 0.6132, 0.5]], "relaxed_in": "r²SCAN+rVV10", "starting_structure": "a calculated one from the Materials Project"}, "ground_state": {"method": "r²SCAN+rVV10", "program": "dft", "energy_above_hull_meV_per_atom": 0, "magnetic_order": "none"}, "notes_on_the_results": {"notes": ["Without the coupling, neither edge is a threefold level that lies clear of the other bands, so no split-off energy is given.", "The remaining notes are on the crystal's structure and ground state.", "At its size, the gap in r²SCAN+rVV10 is typically 20 to 40% too narrow, by our tests, and can be under half the real one."]}, "run_times": {"this_property": ["r²SCAN single point (24 atoms, 20 k-points): 20 s on 4 vCPUs (AMD EPYC).", "r²SCAN single point (24 atoms, 72 k-points): 12 s on 16 vCPUs (AMD EPYC).", "r²SCAN single point with band energies, 2 runs (24 atoms, 20 k-points): 14 s (bands at 15 k-points) and 22 s (bands at 43 k-points) on 16 vCPUs (AMD EPYC).", "r²SCAN single point with band energies, 2 runs (24 atoms, 20 k-points, bands at 7 k-points): 23 to 24 s each on 4 vCPUs (AMD EPYC).", "r²SCAN+SOC single point with band energies (24 atoms, 20 k-points, with a search for the band edges over many further k-points): 32 s on 16 vCPUs (AMD EPYC).", "Together these used 26 vCPU-minutes."]}}